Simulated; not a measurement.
{"formula": "BaRuO4", "space_group": "P2_1/c", "property": "pair of antisites", "of": {"defect": "Ba and Ru on each other's sites", "charge": 0}, "method": {"name": "r²SCAN supercell, relaxed in a fixed cell", "program": "dft", "known_error": "It wasn't checked against measurement; in our tests larger cells changed it by up to 0.52 eV, and may change it by more where the two atoms aren't neighbours or leave their sites."}, "notes": ["Those differ slightly, which adds to the error of any difference between the runs, and can by itself fail a check.", "Only the neutral defect was calculated, though in a crystal with a gap a charged one may cost less.", "The remaining notes are on the crystal's structure and ground state.", "r²SCAN can choose the wrong magnetic order, or give one to a crystal that really has none."], "caution": "The crystal's structure or ground state is in some doubt; see the notes after the results.", "values": {"energy_to_exchange_two_nearby_atoms_eV": null}, "structure": {"cell": {"a": 7.259, "b": 7.825, "c": 9.084, "beta": 126.69}, "sites": [["Ba", "4e", 0.1707, 0.1571, 0.2771], ["Ru", "4e", 0.3103, 0.6698, 0.1965], ["O", "4e", 0.1079, 0.6602, 0.6124], ["O", "4e", 0.1976, 0.5028, 0.251], ["O", "4e", 0.3222, 0.621, 0.0111], ["O", "4e", 0.4034, 0.2264, 0.1272]], "relaxed_in": "r²SCAN", "starting_structure": "a calculated one from the Alexandria database"}, "ground_state": {"method": "r²SCAN", "program": "dft", "energy_above_hull_meV_per_atom": 2, "magnetic_order": "antiferromagnetic"}, "notes_on_the_results": {"notes": ["Its energy isn't settled. Of the 43 atoms over 5.0 Å away, it moves 2 by more than the 0.5 Å that is allowed. The largest such move is O's 0.71 Å, so the supercell may be too small for it, or the crystal unstable. It changes the moments of atoms over 5.0 Å away by up to 0.3 μB, so the supercell has left the crystal's magnetic state. In a supercell of 96 atoms that repeats every 12.0 Å, the calculation gave 5.02 eV for the exchange of Ba–Ru (3.63 Å). The swap is set against the supercell relaxed without it, which lies 0.02 eV above the undistorted crystal. The cell's net moment changed by 2.00 μB. A lone swap's energy in this crystal may be very different, so nothing here counts as a value. A learned potential (PET-OMat) finds the crystal itself ready to distort, which may be its own error, so DFT started from the undistorted crystal. Other minima weren't looked for, and one may be lower.", "The remaining notes are on the crystal's structure and ground state.", "Without a U, the gap in r²SCAN of a compound with moments on an open d shell can be several times too narrow.", "The ground state leaves out spin–orbit coupling, which is strong on Ru, and can change or remove the moments, and with them the order and any gap."]}, "run_times": {"this_property": ["The learned potential PET-OMat, relaxations of a supercell with an antisite pair (96 atoms, 5 defect positions): 2.2 min on 16 vCPUs (AMD EPYC).", "r²SCAN relaxation in a fixed cell, 7 runs (96 atoms, 4 k-points, spin-polarised): from 2.9 min (11 steps) to 11 min (42 steps) on 16 vCPUs (AMD EPYC), summing to 53 min.", "r²SCAN single point, 2 runs (96 atoms, 4 k-points, spin-polarised): 3.8 to 3.9 min each on 16 vCPUs (AMD EPYC).", "r²SCAN single point, 9 runs (spin-polarised): from 18 s (48 atoms, 8 k-points) to 3.0 min (96 atoms, 12 k-points) on 16 vCPUs (AMD EPYC), summing to 12 min.", "Together these used 20 vCPU-hours.", "Its runs, timed or not, include those on the perfect crystal."]}}